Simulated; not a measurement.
{"material": "amorphous SiO₂/largely crystalline HfO₂ with an oxide layer of 75% Zr and 25% Ge", "family": "dipole layers between amorphous silica and largely crystalline hafnia", "design": {"dopant": "Zr", "codopant": "Ge", "share": 25}, "added_cations_1e14_per_cm2": {"Ge": 1.81, "Zr": 5.44}, "method": "Learned potentials made this structure. NEP89 quenched the two films, and PET-MAD relaxed them, and then, with every mass set to 25 u, melted the middle of the stack at 5000 K, held it at 3200 K for 4.5 ps, cooled it to 1400 K in 9 ps and then to 100 K, and relaxed it. r²SCAN at 500 eV (PAW, Γ point, dipole correction) then relaxed it for up to 12 steps, towards 0.12 eV/Å. Atoms tagged 0 stayed where the potentials put them, and those tagged 2 moved as one body. The undoped stacks' and crystalline oxides' values were calculated beforehand in the DFT code, with the same PAW files. A threshold shift is the vacuum step of a blank, which is the same stack with a layer of HfO₂, less this stack's.", "check_against_measurements": "This method missed its check: for six elements, differences between mean shifts were 0.32 V off, where 0.25 was allowed and predicting no change gives 0.44. That supports a large change's direction, and not its size. The other quantities are unchecked. No measured shift was compared for Ge. No measured shift was compared for Zr.", "limits": "There is no silicon channel, gate metal or fixed charge, and the layer was put at the interface by hand. The potentials have no explicit long-range electrostatics. PET-MAD's energies favour large dipoles more than r²SCAN's do, so it probably exaggerates differences between layers. The slab's free faces can set its gap. The melt's height is fixed by an assumed volume for each oxide, which the added thickness mostly repeats.", "note": "This is one small glass. Its step scatters from glass to glass by 0.6 to 1.2 V, depending on the layer, so only the mean of many is a prediction. A state's shares are as the DFT code divides it among the atoms, and another division would give other shares.", "zero_of_the_shifts": "The blank only adds HfO₂ to HfO₂, which should shift nothing, yet its vacuum step lies 0.26 ± 0.05 V from that of the stack with no layer, for an unknown cause. So the zero of these shifts is unsure by about that much, and those from the blank were mostly more negative than the measured ones. This layer's mean shift is negative from the blank and positive from the stack with no layer, so the calculation doesn't show which way it moves a threshold.", "threshold_shift_of_all_cells_V": {"mean": -0.097, "standard_error": 0.07, "cells": 127, "mean_from_the_stack_with_no_layer": 0.168}, "r2SCAN": {"vacuum_step_hafnia_less_silica_eV": -1.133, "slab_gap_eV": 4.118, "highest_filled_state_shares": {"O": 0.95, "Si": 0.0, "Hf": 0.05, "Zr": 0.0, "Ge": 0.0}, "lowest_empty_state_shares": {"O": 0.38, "Si": 0.0, "Hf": 0.14, "Zr": 0.46, "Ge": 0.02}, "threshold_shift_V": -0.25, "largest_force_left_eV_per_angstrom": 0.066, "dopants": {"Ge": {"effective_coordination_number": 4.39, "oxygen_bond_angstrom": 1.802, "share_of_its_oxygens_on_Si": 0.33, "share_of_its_oxygens_on_Hf": 0.56}, "Zr": {"effective_coordination_number": 5.07, "oxygen_bond_angstrom": 2.072, "share_of_its_oxygens_on_Si": 0.32, "share_of_its_oxygens_on_Hf": 0.68}}, "Si_O_Si_bridges": 40, "oxygens_on_one_Si": 17, "O_O_bonds": 0}, "structure_from_the_learned_potentials": {"cell_angstrom": [10.5, 10.5, 29.0], "elements": "O O O O O O O O Si O Si O O O Si O Si O O Si O Si O O Si Si Si O O O Si O O O Si O Si O O O Si O O O O O O O O Si Si Si Si O Si O O O O Si O O Si O Si O Si O O O Si Si Hf O O Hf Hf O O O O Hf O O O O O Hf O Hf O O O O Hf O O Hf O Hf O Hf O O O O O O Hf O O O O Hf Hf Hf O Hf O O Hf O O O Hf O Hf O O O Hf Hf O O Hf O Hf O O O Hf O Hf O O O Zr O Ge O Zr O O O O Zr O O O Zr O O Zr Ge O Zr O O", "tags": "001010101101101100101000000111100101010101101000101000101111001110101011212122221212212111121121211212122211222212112122112122122122112111121211111111111111111111111111", "positions_angstrom": [[5.346, 7.885, 5.43], [6.791, 5.822, 5.831], [6.741, 8.565, 9.312], [0.037, 2.566, 6.646], [6.648, 5.317, 13.516], [3.437, 4.273, 8.065], [0.1, 6.442, 11.456], [1.665, 0.792, 5.678], [1.63, 1.187, 10.696], [1.716, 1.295, 12.287], [1.586, 2.216, 6.44], [6.932, 4.77, 9.397], [3.539, 4.782, 13.307], [2.336, 8.826, 7.177], [6.952, 10.228, 9.2], [1.936, 2.728, 10.126], [7.77, 0.373, 6.279], [4.191, 5.452, 5.807], [6.552, 3.372, 11.479], [1.474, 7.513, 7.653], [5.045, 5.393, 11.038], [8.383, 5.905, 6.1], [7.542, 0.557, 7.875], [5.347, 9.317, 7.627], [9.937, 8.491, 5.89], [5.214, 8.133, 8.742], [2.143, 9.734, 5.816], [4.464, 10.072, 14.75], [4.189, 8.542, 9.922], [2.87, 0.279, 10.158], [9.327, 0.308, 11.209], [5.153, 6.782, 7.826], [8.458, 3.424, 7.966], [7.337, 2.846, 13.877], [2.932, 2.97, 8.88], [4.67, 10.154, 12.097], [5.375, 6.476, 6.229], [10.122, 7.452, 14.526], [8.534, 5.994, 7.726], [1.606, 8.443, 11.898], [9.028, 3.075, 6.468], [9.004, 1.489, 12.297], [9.61, 4.633, 10.013], [8.937, 9.77, 5.98], [2.676, 6.142, 11.21], [9.098, 7.178, 5.354], [3.725, 9.862, 5.375], [1.899, 6.135, 6.874], [8.065, 0.127, 10.271], [8.52, 4.809, 8.836], [4.302, 10.106, 10.523], [2.922, 4.879, 6.634], [5.168, 9.394, 5.998], [10.449, 7.977, 7.345], [4.95, 0.495, 13.465], [0.84, 8.941, 5.112], [5.521, 0.337, 9.732], [0.144, 0.695, 10.298], [9.572, 9.432, 12.001], [3.968, 5.887, 12.131], [6.382, 10.398, 5.565], [2.355, 1.893, 7.827], [1.476, 7.172, 10.911], [4.502, 3.08, 9.743], [7.259, 4.011, 12.774], [8.192, 1.866, 5.771], [7.519, 5.819, 20.035], [2.261, 3.598, 5.843], [1.509, 7.358, 9.277], [8.988, 4.465, 5.616], [10.148, 4.876, 11.563], [5.707, 4.105, 10.276], [3.885, 2.346, 23.463], [1.673, 2.458, 14.908], [2.596, 4.099, 23.833], [2.882, 9.57, 16.163], [1.22, 4.098, 22.364], [0.098, 9.348, 22.067], [7.878, 5.841, 21.873], [7.872, 9.343, 21.872], [7.968, 3.363, 17.845], [3.882, 9.346, 23.464], [9.512, 2.134, 19.464], [5.351, 5.847, 22.066], [5.036, 7.596, 23.884], [0.458, 4.901, 17.577], [2.624, 9.346, 21.881], [0.348, 0.954, 15.562], [4.675, 3.152, 16.302], [5.389, 7.307, 18.074], [1.605, 10.133, 14.581], [7.842, 7.595, 23.825], [6.859, 7.38, 20.237], [7.712, 4.981, 15.994], [1.219, 7.599, 22.365], [0.812, 10.125, 16.961], [2.591, 0.596, 23.835], [0.553, 9.306, 18.779], [9.157, 9.562, 19.06], [3.888, 5.846, 23.461], [6.982, 8.563, 17.588], [6.471, 4.098, 22.358], [6.326, 0.58, 16.769], [10.282, 7.599, 23.888], [5.038, 4.097, 23.886], [2.594, 7.599, 23.837], [2.696, 3.096, 18.574], [10.005, 5.091, 15.157], [9.13, 9.346, 23.456], [2.628, 5.85, 21.88], [0.1, 2.348, 22.067], [5.346, 9.348, 22.068], [0.938, 4.189, 20.239], [9.132, 2.347, 23.457], [7.62, 2.404, 19.679], [6.242, 4.281, 17.181], [5.034, 0.598, 23.888], [0.978, 2.325, 19.391], [7.841, 0.599, 23.821], [10.281, 0.597, 23.885], [8.259, 6.146, 14.448], [8.773, 4.792, 12.519], [7.844, 4.1, 23.834], [5.149, 9.144, 19.246], [6.464, 0.598, 22.356], [7.874, 2.355, 21.873], [7.297, 9.309, 19.524], [0.103, 5.849, 22.072], [10.285, 4.096, 23.887], [1.261, 0.414, 20.024], [1.217, 0.598, 22.363], [9.132, 5.845, 23.459], [6.807, 0.626, 20.186], [7.296, 7.806, 14.858], [6.466, 7.598, 22.355], [7.013, 4.25, 20.335], [3.396, 8.609, 19.941], [2.416, 5.144, 15.806], [5.713, 2.599, 18.527], [2.626, 2.344, 21.881], [0.451, 5.948, 19.369], [5.348, 2.348, 22.068], [0.766, 6.434, 16.03], [3.895, 6.856, 19.316], [2.315, 7.656, 15.371], [0.793, 3.988, 12.252], [2.536, 3.269, 16.704], [4.619, 8.291, 16.367], [5.028, 1.608, 17.233], [4.364, 7.086, 13.16], [2.4, 2.962, 13.126], [3.409, 0.975, 16.933], [9.214, 2.185, 15.323], [1.249, 7.741, 20.172], [2.649, 9.106, 18.216], [6.32, 9.32, 15.683], [0.589, 2.316, 17.229], [9.041, 5.96, 19.526], [6.621, 5.735, 18.542], [9.467, 3.748, 16.593], [6.63, 0.316, 13.908], [0.412, 7.413, 17.756], [3.883, 6.371, 14.966], [8.24, 1.304, 13.889], [9.393, 10.436, 14.494], [0.348, 8.961, 13.401], [5.056, 5.841, 16.546], [4.226, 1.922, 13.391]]}, "structure_after_r2SCAN": {"cell_angstrom": [10.5, 10.5, 29.0], "elements": "O O O O O O O O Si O Si O O O Si O Si O O Si O Si O O Si Si Si O O O Si O O O Si O Si O O O Si O O O O O O O O Si Si Si Si O Si O O O O Si O O Si O Si O Si O O O Si Si Hf O O Hf Hf O O O O Hf O O O O O Hf O Hf O O O O Hf O O Hf O Hf O Hf O O O O O O Hf O O O O Hf Hf Hf O Hf O O Hf O O O Hf O Hf O O O Hf Hf O O Hf O Hf O O O Hf O Hf O O O Zr O Ge O Zr O O O O Zr O O O Zr O O Zr Ge O Zr O O", "tags": "001010101101101100101000000111100101010101101000101000101111001110101011212122221212212111121121211212122211222212112122112122122122112111121211111111111111111111111111", "positions_angstrom": [[5.346, 7.885, 5.43], [6.791, 5.822, 5.831], [6.72, 8.573, 9.33], [0.037, 2.566, 6.646], [6.557, 5.275, 13.4], [3.437, 4.273, 8.065], [0.055, 6.441, 11.447], [1.665, 0.792, 5.678], [1.574, 1.199, 10.64], [1.622, 1.277, 12.232], [1.586, 2.216, 6.44], [6.931, 4.757, 9.368], [3.505, 4.739, 13.175], [2.336, 8.826, 7.177], [6.906, 10.24, 9.184], [1.934, 2.751, 10.128], [7.77, 0.373, 6.279], [4.191, 5.452, 5.807], [6.502, 3.311, 11.401], [1.474, 7.513, 7.653], [4.995, 5.354, 10.906], [8.383, 5.905, 6.1], [7.542, 0.557, 7.875], [5.347, 9.317, 7.627], [9.937, 8.491, 5.89], [5.214, 8.133, 8.742], [2.143, 9.734, 5.816], [4.368, 10.027, 14.636], [4.14, 8.531, 9.875], [2.804, 0.276, 10.106], [9.299, 0.352, 11.129], [5.153, 6.782, 7.826], [8.458, 3.424, 7.966], [7.237, 2.809, 13.803], [2.932, 2.97, 8.88], [4.609, 10.116, 12.022], [5.375, 6.476, 6.229], [9.987, 7.408, 14.377], [8.534, 5.994, 7.726], [1.61, 8.405, 11.857], [9.028, 3.075, 6.468], [8.978, 1.51, 12.239], [9.628, 4.625, 9.983], [8.937, 9.77, 5.98], [2.61, 6.067, 11.112], [9.098, 7.178, 5.354], [3.725, 9.862, 5.375], [1.899, 6.135, 6.874], [7.98, 0.17, 10.278], [8.52, 4.809, 8.836], [4.236, 10.097, 10.458], [2.922, 4.879, 6.634], [5.168, 9.394, 5.998], [10.449, 7.977, 7.345], [4.886, 0.465, 13.377], [0.84, 8.941, 5.112], [5.456, 0.338, 9.677], [0.082, 0.778, 10.186], [9.605, 9.458, 11.862], [3.926, 5.835, 12.003], [6.382, 10.398, 5.565], [2.355, 1.893, 7.827], [1.44, 7.142, 10.878], [4.498, 3.016, 9.682], [7.193, 3.967, 12.693], [8.192, 1.866, 5.771], [7.35, 5.618, 19.816], [2.261, 3.598, 5.843], [1.468, 7.354, 9.261], [8.988, 4.465, 5.616], [10.105, 4.87, 11.544], [5.691, 4.061, 10.196], [3.668, 2.152, 23.239], [1.61, 2.447, 14.833], [2.379, 3.905, 23.609], [2.749, 9.493, 16.005], [1.003, 3.904, 22.139], [-0.12, 9.154, 21.842], [7.66, 5.647, 21.648], [7.655, 9.149, 21.648], [7.813, 3.203, 17.616], [3.665, 9.152, 23.24], [9.352, 1.944, 19.247], [5.134, 5.653, 21.841], [4.819, 7.402, 23.66], [0.503, 4.758, 17.375], [2.407, 9.152, 21.656], [0.267, 0.918, 15.439], [4.444, 3.048, 16.166], [5.242, 7.133, 17.88], [1.516, 10.139, 14.446], [7.625, 7.401, 23.6], [6.681, 7.18, 20.008], [7.644, 4.954, 15.883], [1.002, 7.405, 22.141], [0.64, 10.038, 16.809], [2.374, 0.402, 23.61], [0.347, 9.138, 18.57], [8.954, 9.404, 18.852], [3.67, 5.652, 23.237], [6.811, 8.409, 17.409], [6.254, 3.904, 22.134], [6.16, 0.501, 16.655], [10.065, 7.405, 23.664], [4.821, 3.903, 23.661], [2.377, 7.405, 23.612], [2.569, 2.928, 18.471], [9.91, 5.038, 15.023], [8.913, 9.152, 23.232], [2.41, 5.656, 21.655], [-0.117, 2.154, 21.843], [5.129, 9.154, 21.844], [0.716, 4.004, 20.032], [8.915, 2.153, 23.232], [7.456, 2.222, 19.447], [6.108, 4.132, 16.933], [4.816, 0.403, 23.663], [0.829, 2.132, 19.226], [7.623, 0.405, 23.597], [10.064, 0.403, 23.661], [8.153, 6.123, 14.327], [8.702, 4.759, 12.443], [7.626, 3.906, 23.61], [4.962, 8.969, 19.052], [6.246, 0.404, 22.131], [7.657, 2.161, 21.648], [7.111, 9.141, 19.348], [-0.114, 5.655, 21.848], [10.068, 3.902, 23.663], [1.073, 0.204, 19.836], [1.0, 0.404, 22.139], [8.915, 5.651, 23.234], [6.613, 0.457, 19.97], [7.171, 7.777, 14.691], [6.249, 7.404, 22.131], [6.865, 4.053, 20.127], [3.209, 8.431, 19.716], [2.352, 5.172, 15.65], [5.557, 2.507, 18.358], [2.408, 2.15, 21.657], [0.297, 5.778, 19.176], [5.131, 2.154, 21.843], [0.664, 6.39, 15.831], [3.708, 6.682, 19.074], [2.143, 7.646, 15.097], [0.738, 3.983, 12.235], [2.316, 3.33, 16.638], [4.458, 8.158, 16.179], [4.823, 1.514, 17.102], [4.316, 7.057, 12.994], [2.358, 2.938, 13.06], [3.249, 0.799, 16.868], [9.145, 2.159, 15.184], [1.047, 7.56, 19.966], [2.444, 8.886, 17.994], [6.189, 9.248, 15.556], [0.458, 2.239, 17.108], [8.875, 5.736, 19.282], [6.432, 5.528, 18.35], [9.352, 3.701, 16.458], [6.552, 0.284, 13.812], [0.177, 7.262, 17.566], [3.793, 6.395, 14.805], [8.163, 1.27, 13.797], [9.3, 10.397, 14.383], [0.293, 8.918, 13.306], [4.983, 5.728, 16.315], [4.166, 1.891, 13.296]]}, "run_times": ["melt and quench of 2 cells with the learned potential PET-MAD, 64 runs (168 atoms): 2,061 to 4,903 s each on 4 vCPUs (AMD EPYC, Intel Xeon).", "r²SCAN relaxation, 128 runs (168 atoms): 101 to 600 s each on 16 vCPUs (AMD EPYC, Intel Xeon).", "HSE06 single point, 4 runs (168 atoms): 434 to 776 s each on 16 vCPUs (AMD EPYC, Intel Xeon)."]}